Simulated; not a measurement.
{"formula": "Ba3MgPt2O9", "space_group": "P-3m1", "property": "relaxed structure and formation energy", "method": {"name": "r²SCAN", "program": "our DFT code", "known_error": "On oxides and halides in our tests, it missed measured formation enthalpies by 0.07 eV per atom and volumes by 1% on average. Its competing phases and elements may have used any of our builds. Put on one zero, their energies agreed within 0.13 meV per atom in nine of ten, but about one magnetic run in fifty ended in another state."}, "notes": ["A learned potential took the relaxation's first steps, and DFT finished it. No distortion of lower symmetry was looked for, except any that an order of spins or orbitals brings, so the crystal may be unstable against one.", "The values with spin–orbit coupling rest on a further run, with no atom moved and the spins started along c. All the others leave it out. In our tests on six compounds, our DFT code and VASP differed by 0.01 eV per atom on average in the coupling's effect on the formation energy.", "The hull is built from a list of measured and predicted phases of these elements, in the same method. Most of those were relaxed by a learned potential and then loosely by DFT, which in a few left the potential's cell as it was.", "In our tests the cohesive energies of 22 transition metals missed by 0.4 eV per atom on average, and a compound carries its elements' errors in proportion.", "The states at the Fermi level are averaged over about 0.1 eV.", "A label such as Ba1 counts that element's sites, in the structure's order.", "The formation energy is relative to bcc Ba, hcp Mg, fcc Pt and O₂ molecules.", "Without a U, r²SCAN can turn an insulating oxide or halide with moments into a metal.", "r²SCAN can give a metal moments that are too large, or that the real one lacks, and can choose the wrong order."], "caution": "Some of these results are doubtful; see the notes after them.", "structure": {"cell": {"a": 5.725, "c": 7.015}, "sites": [["Ba", "1a", 0, 0, 0], ["Ba", "2d", "1/3", "2/3", 0.334], ["Mg", "1b", 0, 0, 0.5], ["Pt", "2d", "1/3", "2/3", 0.83], ["O", "3e", 0.5, 0, 0], ["O", "6i", 0.1719, 0.8281, 0.6722]], "relaxed_in": "r²SCAN", "before_relaxation": {"source": "a calculated one from the Alexandria database", "space_group": "P-3m1", "cell": {"a": 5.802, "c": 7.113}, "sites": [["Ba", "1a", 0, 0, 0], ["Ba", "2d", "1/3", "2/3", 0.3331], ["Mg", "1b", 0, 0, 0.5], ["Pt", "2d", "1/3", "2/3", 0.8294], ["O", "3e", 0.5, 0, 0], ["O", "6i", 0.1713, 0.8287, 0.6716]]}}, "values": {"formation_energy_eV_per_atom": -1.937, "energy_above_hull_meV_per_atom": 51, "cohesive_energy_eV_per_atom": 4.92, "band_gap_eV": 0.0, "states_at_fermi_level_per_eV_per_atom": 0.45, "unenhanced_sommerfeld_coefficient_mJ_per_K2_per_mol_of_atoms": 1.05, "density_g_per_cm3": 8.09, "volume_Å3_per_atom": 13.27, "magnetic_order": "ferromagnetic", "kind_of_order_is_decided_in_this_method": true, "net_moment_μB_per_formula_unit": 2.0, "formation_energy_with_spin_orbit_eV_per_atom": -1.965, "band_gap_with_spin_orbit_eV": 0.0, "dimensions_of_bonding": 3, "is_polar": false, "nearest_neighbours_Å": {"Pt–O": 1.95, "Mg–O": 2.09, "Ba–O": 2.86}, "neighbours": {"Ba1": "12 O at 2.86 Å [BaO₁₂ cuboctahedron]", "Ba2": "12 O (9 at 2.86 and 3 at 2.87 Å) [BaO₁₂ cuboctahedron]", "Mg": "6 O at 2.09 Å [MgO₆ octahedron]", "Pt": "6 O (3 at 1.95 and 3 at 2.04 Å) [PtO₆ octahedron]", "O1": "2 Pt at 2.04 Å (180° apart) and 4 Ba (2 at 2.86 and 2 at 2.87 Å)", "O2": "1 Pt at 1.95 Å, 1 Mg at 2.09 Å and 4 Ba at 2.86 Å"}, "shortest_distances_of_other_pairs_Å": {"Ba–Pt": 3.48, "Ba–Mg": 3.5}, "lowest_mixture_of_other_formulas": [{"formula": "Ba2MgPtO6", "space_group": "Fm-3m", "share_of_atoms": 0.667, "formation_energy_eV_per_atom": -2.102, "structure_is_from": "Alexandria"}, {"formula": "BaPtO3", "space_group": "P6_3cm", "share_of_atoms": 0.333, "formation_energy_eV_per_atom": -1.738, "structure_is_by_analogy": true}], "energy_above_that_mixture_meV_per_atom": 43}, "notes_on_the_results": {"notes": ["Through its 12 O, Ba1 shares faces with 6 Ba, 2 Mg and 6 Pt, and corners with 12 Ba. Through its 12 O, Ba2 shares faces with 6 Ba, 3 Mg and 5 Pt, and corners with 12 Ba. Through its 6 O, Mg shares faces with 8 Ba, and corners with 6 Pt. Through its 6 O, Pt shares faces with 8 Ba, and corners with 3 Mg and 3 Pt (Pt–O–Pt 180°).", "The crystal lies 51 meV per atom above another structure of this formula, one built by analogy with a form of Ba₃MgIr₂O₉, in space group P6_3/mmc. That structure has a formation energy of −1.988 eV per atom and 13.8 Å³ per atom, and is listed with 30 atoms in its primitive cell. On its own mesh of k-points, that structure's gap is zero in r²SCAN (a full calculation may find another magnetic order, and a gap that differs by about 1 eV).", "The Pt ions lie on a symmetry axis and, by a rough count from the net moment, may have their d level partly filled. Uniform strains that split it led to no clearly lower state, but no run started from a Jahn–Teller distortion that alternates from ion to ion. So r²SCAN could have missed a gap that needs such a distortion, or an order of the orbitals or charges.", "Its Fermi level lies about 0.3 eV below a gap of about 0.5 eV, with 2 holes between them for every 15 atoms.", "Its states at the Fermi level have no value with spin–orbit coupling, since the ground state and the further runs with it and without it don't all have the same net moment, which may or may not be the coupling's doing.", "The moments vanish in a run with spin–orbit coupling, so the magnetic order that is given may exist only without it."]}, "run_times": {"relaxation_and_ground_state": ["The learned potential PET-MAD, first guess at the structure, which DFT may not use (15 atoms): 36 s on 4 vCPUs (AMD EPYC).", "Our DFT code, r²SCAN single point, 4 runs (15 atoms): from 10 s (144 k-points, light settings) to 17 s (4×4×4 k-mesh, spin-polarised) on 4 vCPUs (AMD EPYC), summing to 58 s.", "Our DFT code, r²SCAN single point, 13 runs (spin-polarised): from 7 s (15 atoms, 100 k-points, light settings) to 54 s (60 atoms, 96 k-points, light settings) on 16 vCPUs (AMD EPYC), summing to 4.1 min.", "Our DFT code, r²SCAN relaxation, 5 runs (spin-polarised): from 16 s (15 atoms, 243 k-points, 5 steps) to 2.0 min (60 atoms, 144 k-points, 2 steps) on 16 vCPUs (AMD EPYC), summing to 5.5 min.", "Our DFT code, r²SCAN single point (15 atoms, 144 k-points, spin-polarised, light settings): 74 s on 4 vCPUs (AMD EPYC).", "Our DFT code, r²SCAN single point, 2 runs (15 atoms, 100 k-points, spin-polarised, light settings): 35 to 40 s each on 16 vCPUs (AMD EPYC).", "Our DFT code, r²SCAN single point with band energies, 4 runs (15 atoms, 576 k-points, spin-polarised): from 16 s (bands at 15 k-points) to 27 s (bands at 131 k-points) on 16 vCPUs (AMD EPYC), summing to 80 s.", "Our DFT code, r²SCAN single point with density of states (15 atoms, 100 k-points, 800-point k-mesh for the density of states, spin-polarised): 19 s on 16 vCPUs (AMD EPYC).", "Our DFT code, r²SCAN+SOC single point with density of states, 2 runs (15 atoms, 100 k-points, 800-point k-mesh for the density of states): 42 to 43 s each on 16 vCPUs (AMD EPYC).", "Our DFT code, r²SCAN+SOC single point with density of states (15 atoms, 100 k-points, 800-point k-mesh for the density of states): 4.2 min on 16 vCPUs (AMD EPYC).", "Together these used 5.0 vCPU-hours."]}}